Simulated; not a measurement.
{"formula": "Ga2Te3", "space_group": "Cc", "property": "point defect", "of": {"defect": "Sm on Ga's site", "site": ["Ga", "4a", 0, 0.0866, 0]}, "method": {"name": "r²SCAN+rVV10 supercell at one k-point, searched from several starting structures in PBEsol, corrected for its size, and set against HSE06's band edges, with the 4f electrons of Sm held in the core, as many as Sm³⁺ has", "program": "VASP 6.6.1, with our DFT code for the band edges and the permittivity, and pydefect 0.10.1 for the correction", "known_error": "This sort of defect wasn't checked systematically, but donors' levels deeper than 0.1 eV were 0.4 eV from measured ones on average, and anion vacancies' 0.6 eV; any level at which the 4f shell of Sm gains or loses an electron is missing, and so is any charge that needs one; formation energies were 0.5 eV off for Schottky and Frenkel pairs, nearly all in halides, and a like calculation of neutral oxygen vacancies was 0.8 eV off."}, "notes": ["Charges from +2 to −2 were calculated, in a supercell of 50 atoms whose images lie 11.7 Å apart. There, at one mean-value k-point, away from Γ, VASP relaxed 21 defect structures with PBEsol, and then, with r²SCAN+rVV10, the best at each charge that the defect held. A relaxation stops, often at its first step in the second functional, once it is predicted to gain under 4 meV more in the first or 8 meV in the second, and that gain is counted. One that runs out of steps may have up to 50 meV left. The size correction (after Kumagai and Oba) uses a static permittivity of 12.0 to 15.3 by axis. Of two sites it is on the one that is lowest at a charge of 0, by 0.10 eV in PBEsol. Its other charges were started only there, and on another site its levels may differ.", "The competing phases have Sm only as trivalent, so a real phase with another valence could raise the defect's least cost.", "The remaining notes are on the crystal's structure and ground state.", "Without spin–orbit coupling, a narrow gap in r²SCAN+rVV10 of a compound of Sb, Te, Hg or Tl can be too wide as well as too narrow.", "With spin–orbit coupling a gap in r²SCAN+rVV10 is usually too narrow, so it needn't be nearer the real one than the gap without."], "caution": "Some of these results are doubtful; see the notes after them.", "structure": {"cell": {"a": 7.231, "b": 12.634, "c": 7.21, "beta": 108.83}, "sites": [["Ga", "4a", 0, 0.0866, 0], ["Ga", "4a", 0.0283, 0.2497, 0.5032], ["Te", "4a", 0.1275, 0.4176, 0.3581], ["Te", "4a", 0.1384, 0.2637, 0.8915], ["Te", "4a", 0.1697, 0.0772, 0.3873]], "relaxed_in": "r²SCAN+rVV10", "starting_structure": "a calculated one from the Materials Project"}, "values": {"host_band_gap_eV": 1.35, "stable_charges": [0, -2], "transition_levels": [{"charges": "0/-2", "above_valence_band_eV": 1.21, "below_conduction_band_eV": 0.14}], "formation_energy_with_fermi_level_at_valence_band_top_eV": {"0": 1.63, "-1": 3.19, "-2": 4.05}, "formation_energy_with_fermi_level_in_mid_gap_eV": 1.63, "growth_for_these_energies": {"favours_the_defect": "most", "chemical_potentials_from_elements_at_0_K_eV": {"Sm": -4.04, "Ga": -0.67}, "in_equilibrium_with": ["solid Ga₇Te₁₀ from the Materials Project", "solid Sm₁₀Te₁₉ (structure by analogy)"]}, "capture_of_a_carrier": {"charge_before": -2, "captures": "hole", "zero_phonon_line_eV": 0.86, "relaxation_energy_eV": 0.38, "mean_phonon_energy_meV": 12, "huang_rhys_factor": 32.9, "classical_barrier_to_nonradiative_capture_eV": 0.14, "emission_peak_if_radiative_eV": 0.47, "emission_width_at_300_K_eV": 0.33}}, "ground_state": {"method": "r²SCAN+rVV10", "program": "our DFT code", "energy_above_hull_meV_per_atom": 0, "magnetic_order": "none"}, "notes_on_the_results": {"notes": ["Aligned by the mean electrostatic potential, HSE06's valence-band top lies 0.21 eV below r²SCAN+rVV10's, and its conduction-band bottom 0.21 eV above r²SCAN+rVV10's, whose gap is 0.93 eV with the supercell's settings. These values leave out spin–orbit coupling, which narrows the ground state's gap by 0.16 eV. Unless it is said below, a deep level stays put while those edges move, so its depth changes by that edge's shift.", "The level (0/−2) takes more than one electron at once (negative U), and there the charge −1 lies 0.35 eV higher.", "At a charge of 0, it has 5 Te at 2.92 to 3.49 Å and 2 Ga at 3.45 to 3.53 Å, where Ga had 4 Te at 2.55 to 2.67 Å, and lies 1.1 Å off the site, and one Te atom has moved 0.7 Å away from the defect's site. At a charge of −2, it has 5 Te at 2.89 to 3.34 Å, where Ga had 4 Te at 2.55 to 2.67 Å, and lies 1.1 Å off the site, and 2 Te atoms have moved 0.9 to 1.1 Å off their sites.", "At a charge of −2 the defect can capture a hole from the valence-band top, which frees 0.86 eV. The atoms then move, by 10.2 amu^½ Å in mass-weighted distance, and give 0.38 eV to phonons, so the emission peaks at 0.47 eV. By the forces that set off that motion, the phonons' mean energy is 12 meV, and so the Huang–Rhys factor is 33. That makes the band 0.16 eV wide at half its height in the cold, and 0.33 eV at 300 K. The two states' parabolas cross 0.14 eV up, which is the classical barrier to capture without light. Any error in HSE06's gap passes into these energies. This capture is at the level (−1/−2), 0.86 eV above the valence-band top and 0.49 eV below the conduction-band bottom. That isn't among the levels above, since the state at a charge of −1 misses being stable by 0.35 eV where it comes nearest. In that state, with one unpaired electron and 41% of the atoms' spin on one Ga and one Te, it has 5 Te at 2.90 to 3.37 Å and 1 Ga at 3.48 Å, where Ga had 4 Te at 2.55 to 2.67 Å (of which 1 Te is now 3.62 Å away), and lies 1.5 Å off the site, and one Te atom has moved 0.7 Å away from the defect's site. Stiff modes rule the phonons' mean energy, so the Huang–Rhys factor is a lower bound. This isn't the light of a transition within Sm's own d or f shells, which wasn't calculated. In our tests in GaN, this method's emission peaks were 0.15 to 0.9 eV too low.", "The 4f electrons of Sm are held in the core, so any band edge, level or trapping that they would bring is left out. That near the conduction-band bottom, and at so high a charge, (0/−2) may not lie in the gap at all, given the error of the correction for the cell's size.", "The supercell's shape and volume were held, and the strain around this Sm reaches its images, so the formation energies may be too high or too low.", "The level (0/−2) lies inside r²SCAN's own conduction band, and would leave the gap if it moved with that edge to HSE06's. An electron that might trap itself beside it wasn't sought. Only the nearest neighbours are listed, so longer bonds may be left out."]}, "run_times": {"this_property": ["Our DFT code, r²SCAN single point, 2 runs (10 atoms): 14 s (36 k-points) and 27 s (5×5×5 k-mesh) on 4 vCPUs (AMD EPYC).", "Our DFT code, r²SCAN single point with band energies (10 atoms, 36 k-points, bands at 79 k-points): 18 s on 16 vCPUs (AMD EPYC).", "Our DFT code, r²SCAN single point with band energies, 3 runs (10 atoms): from 18 s (4×4×4 k-mesh, bands at 4 k-points) to 26 s (36 k-points, bands at 46 k-points) on 4 vCPUs (AMD EPYC), summing to 68 s.", "Our DFT code, HSE06 single point with band energies (10 atoms, 60 k-points, bands at 5 k-points): 5.0 min on 16 vCPUs (AMD EPYC).", "Our DFT code, r²SCAN DFPT Γ-point phonons, permittivity and Born charges with their ground state (10 atoms, 80 k-points, 6×6×6 k-mesh for the density and further k-points of its own for the field's response): 3.9 min on 16 vCPUs (AMD EPYC).", "pydefect, finite-size charge corrections, 21 runs: 2 to 3 s each on 4 vCPUs, summing to 57 s.", "Its runs, timed or not, include those on the perfect crystal, and any on an element, but not those behind its hull of competing phases."]}}